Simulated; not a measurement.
{"series": "The ions of TiF₂₋ₙClₙ, in the gas", "what_changes": "the number of F ligands that Cl replaces, n", "about": "These values are gathered from the members' own records, and the series may have further members that aren't given here. A pair of members is compared in the methods that have both. The methods disagree on it if two put it in opposite orders, each by more than any stated margin, and it's otherwise too close to tell if one is within that margin. Signs are counted likewise. A percentage is null where the mean size is within the margin. Agreement between methods doesn't show that they're right.", "quantities": [{"quantity": "the vertical ionisation energy, in eV", "methods_and_checks": ["Single points in PySCF, in a triple-zeta basis with diffuse functions (quadruple zeta for CCSD(T)), on ωB97X-D3(BJ) structures, with a shared spin–orbit shift and, unless the value is vertical, zero-point energy. A member may never have been made. The check that follows covers only the members that are marked as within it. On 24 measured vertical ionisation energies of transition metals' compounds (d⁰ and d¹⁰ halides and oxides, metallocenes and two carbonyls), ωB97M-V is off by a mean of 0.22 eV (2.3%), which passes the limit of 5% that was set beforehand, as do its trends."], "members": [{"member": "TiF2", "note": "It's within the check.", "ωB97M-V": 8.05, "PBE0-D3(BJ)": 8.13, "r²SCAN-D4": 8.08, "B2GP-PLYP-D3(BJ)": 8.08, "CCSD(T)": 8.08}, {"member": "TiFCl", "note": "It's within the check.", "ωB97M-V": 8.2, "PBE0-D3(BJ)": 8.21, "r²SCAN-D4": 8.12, "B2GP-PLYP-D3(BJ)": 8.19, "CCSD(T)": 8.2}], "agreement": {"margin": 0.05, "all methods": {"on_each_member's_sign": {"agree": 2, "disagree": 0}, "on_each_pair's_order": {"agree": 0, "disagree": 0, "too_close_to_tell": 1}}, "PBE0-D3(BJ) against ωB97M-V": {"on_each_member's_sign": {"agree": 2, "disagree": 0}, "on_each_pair's_order": {"agree": 1, "disagree": 0}, "mean_difference": 0.045, "mean_absolute_difference_as_percent_of_the_mean_size": 0.6, "mean_absolute_difference_in_changes_between_members_as_percent_of_their_mean_size": 46.7}, "r²SCAN-D4 against ωB97M-V": {"on_each_member's_sign": {"agree": 2, "disagree": 0}, "on_each_pair's_order": {"agree": 0, "disagree": 0, "too_close_to_tell": 1}, "mean_difference": -0.025, "mean_absolute_difference_as_percent_of_the_mean_size": 0.7, "mean_absolute_difference_in_changes_between_members_as_percent_of_their_mean_size": 73.3}, "B2GP-PLYP-D3(BJ) against ωB97M-V": {"on_each_member's_sign": {"agree": 2, "disagree": 0}, "on_each_pair's_order": {"agree": 1, "disagree": 0}, "mean_difference": 0.01, "mean_absolute_difference_as_percent_of_the_mean_size": 0.2, "mean_absolute_difference_in_changes_between_members_as_percent_of_their_mean_size": 26.7}, "CCSD(T) against ωB97M-V": {"on_each_member's_sign": {"agree": 2, "disagree": 0}, "on_each_pair's_order": {"agree": 1, "disagree": 0}, "mean_difference": 0.015, "mean_absolute_difference_as_percent_of_the_mean_size": 0.2, "mean_absolute_difference_in_changes_between_members_as_percent_of_their_mean_size": 20.0}}}, {"quantity": "the adiabatic ionisation energy, in eV", "methods_and_checks": ["Single points in PySCF, in a triple-zeta basis with diffuse functions (quadruple zeta for CCSD(T)), on ωB97X-D3(BJ) structures, with a shared spin–orbit shift and, unless the value is vertical, zero-point energy. A member may never have been made. Each ion has the lowest form that any start reached. Other isomers weren't searched for, and may lie lower. The check that follows covers only the members that are marked as within it. On 23 measured adiabatic ionisation energies of transition metals' compounds (small oxides, carbonyls, Cp compounds and three monofluorides), ωB97M-V is off by a mean of 0.22 eV (2.9%), which passes the limit of 5% that was set beforehand, as do its trends."], "members": [{"member": "TiF2", "ωB97M-V": 7.85, "PBE0-D3(BJ)": 7.89, "r²SCAN-D4": 7.87, "B2GP-PLYP-D3(BJ)": 7.89, "CCSD(T)": 7.88}, {"member": "TiFCl", "note": "In PBE0-D3(BJ) and r²SCAN-D4, TiFCl⁺ slid away from the electronic state that it started in.", "ωB97M-V": 7.97, "PBE0-D3(BJ)": 7.95, "r²SCAN-D4": 7.88, "B2GP-PLYP-D3(BJ)": 7.98, "CCSD(T)": 7.97}], "agreement": {"margin": 0.05, "all methods": {"on_each_member's_sign": {"agree": 2, "disagree": 0}, "on_each_pair's_order": {"agree": 0, "disagree": 0, "too_close_to_tell": 1}}, "PBE0-D3(BJ) against ωB97M-V": {"on_each_member's_sign": {"agree": 2, "disagree": 0}, "on_each_pair's_order": {"agree": 1, "disagree": 0}, "mean_difference": 0.01, "mean_absolute_difference_as_percent_of_the_mean_size": 0.4, "mean_absolute_difference_in_changes_between_members_as_percent_of_their_mean_size": 50.0}, "r²SCAN-D4 against ωB97M-V": {"on_each_member's_sign": {"agree": 2, "disagree": 0}, "on_each_pair's_order": {"agree": 0, "disagree": 0, "too_close_to_tell": 1}, "mean_difference": -0.035, "mean_absolute_difference_as_percent_of_the_mean_size": 0.7, "mean_absolute_difference_in_changes_between_members_as_percent_of_their_mean_size": 91.7}, "B2GP-PLYP-D3(BJ) against ωB97M-V": {"on_each_member's_sign": {"agree": 2, "disagree": 0}, "on_each_pair's_order": {"agree": 1, "disagree": 0}, "mean_difference": 0.025, "mean_absolute_difference_as_percent_of_the_mean_size": 0.3, "mean_absolute_difference_in_changes_between_members_as_percent_of_their_mean_size": 25.0}, "CCSD(T) against ωB97M-V": {"on_each_member's_sign": {"agree": 2, "disagree": 0}, "on_each_pair's_order": {"agree": 1, "disagree": 0}, "mean_difference": 0.015, "mean_absolute_difference_as_percent_of_the_mean_size": 0.2, "mean_absolute_difference_in_changes_between_members_as_percent_of_their_mean_size": 25.0}}}, {"quantity": "the adiabatic electron affinity, in eV", "methods_and_checks": ["Single points in PySCF, in a triple-zeta basis with diffuse functions (quadruple zeta for CCSD(T)), on ωB97X-D3(BJ) structures, with a shared spin–orbit shift and, unless the value is vertical, zero-point energy. A member may never have been made. Each ion has the lowest form that any start reached. Other isomers weren't searched for, and may lie lower. The check that follows covers only the members that are marked as within it. On 36 measured adiabatic electron affinities of transition metals' compounds (mostly oxides and carbonyls, with only two halides), ωB97M-V is off by a mean of 0.20 eV (9.8%), which passes the limit of 12% that was set beforehand, as do its trends."], "members": [{"member": "TiF2", "ωB97M-V": 1.07, "PBE0-D3(BJ)": 0.84, "r²SCAN-D4": 0.83, "B2GP-PLYP-D3(BJ)": 0.99, "CCSD(T)": 1.1}, {"member": "TiFCl", "note": "The methods disagree on the spin of TiFCl⁻: the quartet is lower in PBE0-D3(BJ) and r²SCAN-D4, by up to 0.04 eV. The relaxed TiFCl⁻ is taken as the doublet in every method. In the reference determinant of B2GP-PLYP-D3(BJ), TiFCl⁻ is a mixture of spins (⟨S²⟩ is 0.93, against 0.75 for a pure doublet), which makes B2GP-PLYP-D3(BJ) less sure.", "ωB97M-V": 1.23, "PBE0-D3(BJ)": 1.01, "r²SCAN-D4": 1.01, "B2GP-PLYP-D3(BJ)": 1.08, "CCSD(T)": 1.23}], "agreement": {"margin": 0.05, "all methods": {"on_each_member's_sign": {"agree": 2, "disagree": 0}, "on_each_pair's_order": {"agree": 1, "disagree": 0}}, "PBE0-D3(BJ) against ωB97M-V": {"on_each_member's_sign": {"agree": 2, "disagree": 0}, "on_each_pair's_order": {"agree": 1, "disagree": 0}, "mean_difference": -0.225, "mean_absolute_difference_as_percent_of_the_mean_size": 19.6, "mean_absolute_difference_in_changes_between_members_as_percent_of_their_mean_size": 6.3}, "r²SCAN-D4 against ωB97M-V": {"on_each_member's_sign": {"agree": 2, "disagree": 0}, "on_each_pair's_order": {"agree": 1, "disagree": 0}, "mean_difference": -0.23, "mean_absolute_difference_as_percent_of_the_mean_size": 20.0, "mean_absolute_difference_in_changes_between_members_as_percent_of_their_mean_size": 12.5}, "B2GP-PLYP-D3(BJ) against ωB97M-V": {"on_each_member's_sign": {"agree": 2, "disagree": 0}, "on_each_pair's_order": {"agree": 1, "disagree": 0}, "mean_difference": -0.115, "mean_absolute_difference_as_percent_of_the_mean_size": 10.0, "mean_absolute_difference_in_changes_between_members_as_percent_of_their_mean_size": 43.7}, "CCSD(T) against ωB97M-V": {"on_each_member's_sign": {"agree": 2, "disagree": 0}, "on_each_pair's_order": {"agree": 1, "disagree": 0}, "mean_difference": 0.015, "mean_absolute_difference_as_percent_of_the_mean_size": 1.3, "mean_absolute_difference_in_changes_between_members_as_percent_of_their_mean_size": 18.8}}}, {"quantity": "the peak of the total cross section for ionisation by electrons, in Å²", "methods_and_checks": ["The binary-encounter-Bethe (BEB) model, on PySCF's Hartree–Fock orbitals with its threshold moved to DFT's ionisation energy, or on G₀W₀'s levels from ωB97X-D3(BJ). Both have core potentials beyond Ne. On 1 measured peak cross section of a transition metal's compound, BEB on Hartree–Fock's levels is off by 0.30 Å² (2.0%), but that is too few to judge."], "members": [{"member": "TiF2", "BEB on Hartree–Fock's levels": 5.23, "BEB on G₀W₀'s levels": 6.34}, {"member": "TiFCl", "BEB on Hartree–Fock's levels": 7.45, "BEB on G₀W₀'s levels": 8.55}], "agreement": {"BEB on G₀W₀'s levels against BEB on Hartree–Fock's levels": {"on_each_member's_sign": {"agree": 2, "disagree": 0}, "on_each_pair's_order": {"agree": 1, "disagree": 0}, "mean_difference": 1.1, "mean_absolute_difference_as_percent_of_the_mean_size": 17.4, "mean_absolute_difference_in_changes_between_members_as_percent_of_their_mean_size": 0.5}}}, {"quantity": "the mean static electronic polarisability, in Å³", "methods_and_checks": ["ωB97M-V without its VV10 term, in PySCF, with all electrons in x2c-TZVPPall and diffuse functions. The polarisability is the electronic part alone, from the dipole in small static fields. The check that follows covers only the members that are marked as within it. On 16 measured polarisabilities (of hydrides, halides, three metallocenes and OsO4), ωB97M-V is off by a mean of 0.31 Å³ (3.6%), which passes the limit of 6% that was set beforehand, as do its trends."], "members": [{"member": "TiF2", "ωB97M-V": 7.92}, {"member": "TiFCl", "ωB97M-V": 8.91}]}]}